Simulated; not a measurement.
{"formula": "Cu4Zn5Al", "space_group": "C2/m", "property": "relaxed structure and formation energy", "method": {"name": "r²SCAN", "program": "dft", "known_error": "On alloys and other crystals with few anions or none in our tests, it missed measured formation enthalpies by 0.05 eV per atom and volumes by 1.5% on average. Its competing phases and elements may have used any of our builds. Put on one zero, their energies agreed within 0.13 meV per atom in nine of ten, but about one magnetic run in fifty ended in another state."}, "notes": ["A learned potential took the relaxation's first steps, and DFT finished it. No distortion of lower symmetry was looked for, except any that an order of spins or orbitals brings, so the crystal may be unstable against one.", "The hull is built from a list of measured and predicted phases of these elements, in the same method. Most of those were relaxed by a learned potential and then loosely by DFT, which in a few left the potential's cell as it was.", "In our tests the cohesive energies of 22 transition metals missed by 0.4 eV per atom on average, and a compound carries its elements' errors in proportion.", "The states at the Fermi level are averaged over about 0.1 eV.", "A label such as Cu1 counts that element's sites, in the structure's order.", "The formation energy is relative to fcc Cu, hcp Zn and fcc Al.", "Our list of phases has no other structure of this formula, so none was compared."], "structure": {"cell": {"a": 12.728, "b": 3.943, "c": 6.234, "beta": 119.06}, "sites": [["Cu", "4i", 0.1764, 0, 0.4286], ["Cu", "4i", 0.4773, 0, 0.727], ["Zn", "2a", 0, 0, 0], ["Zn", "4i", 0.3261, 0, 0.2781], ["Zn", "4i", 0.3271, 0, 0.8759], ["Al", "2c", 0, 0, 0.5]], "relaxed_in": "r²SCAN", "before_relaxation": {"source": "a calculated one from the Alexandria database", "space_group": "C2/m", "cell": {"a": 12.965, "b": 3.961, "c": 6.341, "beta": 118.74}, "sites": [["Cu", "4i", 0.1758, 0, 0.4288], ["Cu", "4i", 0.4776, 0, 0.727], ["Zn", "2a", 0, 0, 0], ["Zn", "4i", 0.3268, 0, 0.279], ["Zn", "4i", 0.3269, 0, 0.8764], ["Al", "2c", 0, 0, 0.5]]}}, "values": {"formation_energy_eV_per_atom": -0.077, "energy_above_hull_meV_per_atom": 70, "cohesive_energy_eV_per_atom": 2.73, "band_gap_eV": 0.0, "states_at_fermi_level_per_eV_per_atom": 0.26, "unenhanced_sommerfeld_coefficient_mJ_per_K2_per_mol_of_atoms": 0.62, "density_g_per_cm3": 7.38, "volume_Å3_per_atom": 13.67, "magnetic_order": "none", "dimensions_of_bonding": 3, "is_polar": false, "nearest_neighbours_Å": {"Cu–Al": 2.49, "Cu–Zn": 2.5}, "neighbours": {"Cu1": "1 Al at 2.49 Å, 7 Zn at 2.50 to 2.72 Å and 4 Cu (2 at 2.56 and 2 at 2.61 Å) [cuboctahedron]", "Cu2": "6 Zn at 2.50 to 2.53 Å, 2 Al at 2.52 Å and 2 Cu at 2.61 Å", "Zn1": "6 Cu (2 at 2.52 and 4 at 2.53 Å), 4 Zn at 2.77 Å and 2 Al at 3.12 Å", "Zn2": "5 Cu at 2.50 to 2.70 Å, 3 Zn (1 at 2.51 and 2 at 2.61 Å) and 2 Al at 2.78 Å", "Zn3": "5 Cu (2 at 2.50, 1 at 2.52 and 2 at 2.72 Å) and 5 Zn (1 at 2.51, 2 at 2.61 and 2 at 2.77 Å)", "Al": "6 Cu (2 at 2.49 and 4 at 2.52 Å) and 6 Zn (4 at 2.78 and 2 at 3.12 Å)"}, "shortest_distances_of_other_pairs_Å": {"Al–Al": 3.94}, "lowest_mixture_of_other_formulas": [{"formula": "Cu5Zn8", "space_group": "I-43m", "share_of_atoms": 0.78, "formation_energy_eV_per_atom": -0.126, "structure_is_from": "the Materials Project"}, {"formula": "CuAl", "space_group": "C2/m", "share_of_atoms": 0.12, "formation_energy_eV_per_atom": -0.238, "structure_is_from": "the Materials Project"}, {"formula": "Cu2ZnAl2", "space_group": "P-3m1", "share_of_atoms": 0.1, "formation_energy_eV_per_atom": -0.2, "structure_is_from": "our own calculations"}], "energy_above_that_mixture_meV_per_atom": 70}, "notes_on_the_results": {"notes": ["No lower state came from starting with parallel spins."]}, "run_times": {"relaxation_and_ground_state": ["The learned potential PET-MAD, first guess at the structure, which DFT may not use (10 atoms): 18 s on 4 vCPUs (AMD EPYC).", "r²SCAN single point, 2 runs (10 atoms): 10 s (240 k-points, light settings) and 12 s (64 k-points, spin-polarised) on 4 vCPUs (AMD EPYC).", "r²SCAN single point, 3 runs (10 atoms): from 5 s (240 k-points, spin-polarised, light settings) to 12 s (648 k-points) on 16 vCPUs (AMD EPYC), summing to 24 s.", "r²SCAN relaxation, 2 runs (10 atoms): 15 s (288 k-points, 7 steps) and 16 s (648 k-points, 6 steps) on 16 vCPUs (AMD EPYC).", "r²SCAN single point with band energies (10 atoms, 320 k-points, bands at 414 k-points): 19 s on 16 vCPUs (AMD EPYC).", "Together these used 22 vCPU-minutes."]}}